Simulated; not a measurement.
{"formula": "RbCrGeSe3", "space_group": "P2_1/m", "property": "refractive index and optical absorption", "method": {"name": "r²SCAN+rVV10 by independent particles, moved to HSE06's gap, without excitons, local fields, phonons or spin–orbit coupling", "program": "dft", "known_error": "We have no test on magnets, and in our tests on 54 other crystals with direct gaps over 1.2 eV, it missed the refractive index measured below the gap by 3% on average."}, "notes": ["In a magnet one shift for all transitions is crude, and those within an ion's own shell, which colour many such crystals, are missing.", "HSE06 can open a false gap in a magnetic chalcogenide, pnictide or intermetallic compound of V, Cr, Fe, Co or Ni that is really a metal, or make a real gap far too wide: in one of our tests three times the measured one.", "The onsets share the error of HSE06's gap. In our tests on 44 magnetic insulators of 3d metals, HSE06 missed the measured gap, mostly an edge of absorption, by 0.7 eV on average, and was usually too wide.", "Coordinates of k are in the reciprocal axes of the conventional cell.", "The remaining notes are on the crystal's structure and ground state.", "Without a U, the gap in r²SCAN+rVV10 of a compound with moments on an open d shell can be several times too narrow.", "r²SCAN+rVV10 can choose the wrong magnetic order, or give one to a crystal that really has none."], "caution": "The crystal's structure or ground state is in some doubt; see the notes after the results.", "structure": {"cell": {"a": 8.562, "b": 3.788, "c": 10.445, "beta": 112.24}, "sites": [["Rb", "2e", 0.2192, 0.25, 0.2616], ["Cr", "2e", 0.628, 0.25, 0.1537], ["Ge", "2e", 0.1274, 0.25, 0.5552], ["Se", "2e", 0.1484, 0.25, 0.7939], ["Se", "2e", 0.5862, 0.25, 0.9037], ["Se", "2e", 0.6576, 0.25, 0.4125]], "relaxed_in": "r²SCAN+rVV10", "starting_structure": "a calculated one from the Open Quantum Materials Database"}, "values": {"refractive_index_at_long_wavelengths": 2.95, "electronic_permittivity": 8.7, "refractive_index_at_589_nm": 3.43, "refractive_index_at_589_nm_by_polarisation": {"at 17° from c": 2.83, "at 39° from a": 3.17, "along b": 4.17}, "birefringence_at_long_wavelengths": 0.79, "birefringence_at_589_nm": 1.338, "abbe_number": null, "onset_of_direct_absorption_at_1_per_μm_eV": 1.41, "onset_above_band_gap_eV": 0.29, "onset_of_direct_absorption_at_10_per_μm_eV": 1.94, "direct_absorption_at_589_nm_per_μm": 9.5, "efficiency_of_an_ideal_solar_cell_0.5_μm_thick_by_direct_absorption_percent": 24.8}, "ground_state": {"method": "r²SCAN+rVV10", "program": "dft", "energy_above_hull_meV_per_atom": 21, "magnetic_order": "ferromagnetic", "kind_of_order_is_decided_in_this_method": false}, "notes_on_the_results": {"notes": ["Every transition is moved up by 0.41 eV, which makes the least direct gap 1.37 eV, as in HSE06. The band gap in HSE06 is 1.12 eV, and without phonons nothing is absorbed between the two.", "The transition across r²SCAN+rVV10's least direct gap, at a point near k = (0, 0.07, 0.49), is weak: its Kane energy 2|p|²/m is 0.12 eV, as a mean over polarisations. The first transition at that point whose mean Kane energy is 1 eV or more lies 0.63 eV higher.", "Some polarisation reaches 1 per μm at 1.39 eV, and at 1.90 eV all of them do, a spread of 0.50 eV. The first polarisation lies along b and the last at 15° from c, 90° apart.", "Up to 8 eV, the mean ε₂, smoothed by 0.1 eV, has peaks of 8.3 at 2.4 eV, 8.9 at 4.0 eV and 9.3 at 4.7 eV.", "Light of 589 nm lies above the direct gap, so the index there is the real part of a complex one, which we haven't tested and which can change fast with the wavelength. The mean index doesn't rise from 656 nm to 486, where it is 3.41 and 3.06, so it has no Abbe number.", "Sunlight (AM1.5G) offers 43.7 mA/cm² above the band gap of 1.12 eV, of which a film 500 nm thick on a mirror, with no reflection at its front, absorbs 32.7 by direct transitions. With only the radiative loss of a perfect absorber with that gap, a film's efficiency would be 24.8%.", "The remaining notes are on the crystal's structure and ground state.", "The magnetic order is undecided, since the lowest states are too close to rank with confidence.", "The gap depends on the order: in r²SCAN+rVV10 and on the same k-points, another state, with opposed spins and no net moment, has a gap that is 0.08 eV wider."]}, "run_times": {"this_property": ["HSE06 single point with band energies (12 atoms, 30 k-points, bands at 12 k-points, spin-polarised): 99 s on 16 vCPUs (Intel Xeon).", "PBEsol+U single point (12 atoms, 12 k-points, spin-polarised): 17 s on 4 vCPUs (Intel Xeon).", "HSE06 single point (12 atoms, 30 k-points, spin-polarised): 66 s on 16 vCPUs (Intel Xeon).", "r²SCAN+rVV10 single point with independent-particle optics (12 atoms, 120 k-points, 60-point k-mesh for the optics, 155 bands, k·p interpolation between the k-points, spin-polarised): 70 s on 16 vCPUs (Intel Xeon).", "r²SCAN+rVV10 single point with independent-particle optics (12 atoms, 120 k-points, 1 k-point for the optics, 29 empty bands, spin-polarised): 60 s on 16 vCPUs (Intel Xeon).", "Together these used 80 vCPU-minutes."]}}